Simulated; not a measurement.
{"formula": "C6H11NO2", "space_group": "P-1", "property": "effective masses", "method": {"name": "r²SCAN+rVV10 without spin–orbit coupling or phonons, as the bare bands' conductivity masses, averaged over each edge's carriers at 300 K", "program": "The DFT code and BoltzTraP2 26.3.1"}, "notes": ["A carrier's mass is the harmonic mean over directions.", "The distance to the next band is the least at one k-point, among the states within 0.1 eV of the edge.", "Values are capped at 50 mₑ. A heavier mass is only rough, and the interpolation's noise can make it far too light.", "Coordinates of k are in the reciprocal axes of the conventional cell.", "The remaining notes are on the crystal's structure and ground state.", "In a crystal of molecules, the gap in r²SCAN+rVV10 was typically 35 to 45% narrower than by G₀W₀ in our tests."], "caution": "Some of these results are doubtful; see the notes after them.", "values": {"electron_mass_mₑ": 2.8, "electron_masses_by_direction_mₑ": {"at 18° from a": 1.3, "at 15° from [11−1]": 4.9, "at 21° from [111]": 8.6}, "electron_density_of_states_mass_mₑ": 4.8, "effective_density_of_conduction_states_at_300_K_per_cm3": 2.7e+20, "conduction_bottom_at": "near k = (−0.42, 0.12, 0.01)", "distance_to_the_next_conduction_band_eV": 0.13, "hole_mass_mₑ": 7.9, "hole_masses_by_direction_mₑ": {"at 10° from b": 3.5, "at 14° from the normal to the ab plane": 13, "at 26° from a": "over 50"}, "hole_density_of_states_mass_mₑ": 11, "effective_density_of_valence_states_at_300_K_per_cm3": 9.4e+20, "valence_top_at": "zone-boundary point k = (0.5, 0, 0)", "distance_to_the_next_valence_band_eV": 0.01}, "structure": {"cell": {"a": 5.034, "b": 6.317, "c": 10.83, "alpha": 96.9, "beta": 102.04, "gamma": 114.11}, "sites": [["C", "2i", -0.027, 0.3009, 0.2633], ["C", "2i", 0.0593, 0.7992, 0.8777], ["C", "2i", 0.1194, 0.57, 0.2701], ["C", "2i", 0.1716, 0.2325, 0.3614], ["C", "2i", 0.2281, 0.375, 0.0925], ["C", "2i", 0.3551, 0.6104, 0.195], ["H", "2i", 0.0566, 0.3847, 0.7788], ["H", "2i", 0.0836, 0.9806, 0.8924], ["H", "2i", 0.1021, 0.6946, 0.4562], ["H", "2i", 0.1765, 0.3998, -0.0062], ["H", "2i", 0.2452, 0.7542, 0.7151], ["H", "2i", 0.2625, 0.8029, 0.9406], ["H", "2i", 0.3161, 0.9017, 0.389], ["H", "2i", 0.3939, 0.304, 0.1008], ["H", "2i", 0.3951, 0.7666, 0.1539], ["H", "2i", 0.4482, 0.7141, 0.4505], ["H", "2i", 0.43, 0.3554, 0.7371], ["O", "2i", 0.1886, 0.2913, 0.4799], ["O", "2i", 0.3092, 0.1244, 0.3209], ["N", "2i", 0.2567, 0.7277, 0.4019]], "relaxed_in": "r²SCAN+rVV10", "starting_structure": "a measured one from the Crystallography Open Database"}, "ground_state": {"method": "r²SCAN+rVV10", "program": "dft", "energy_above_hull_meV_per_atom": 87, "magnetic_order": "none"}, "notes_on_the_results": {"notes": ["The conduction band comes within 0.02 eV of its bottom at the zone-boundary point k = (0.5, 0, 0) too.", "Holes, whose edge lies at the zone-boundary point k = (0.5, 0, 0): 3.48 mₑ at 10° from b, 12.7 at 14° from the normal to the ab plane and 79 at 26° from a, with a harmonic mean of 7.93. Their density-of-states mass, with all bands and valleys, is 11.2 mₑ. At the edge's own wavevector, the next band lies 0.13 eV lower. Among the states within 0.1 eV of the edge, that vertical distance falls to about 0.01 eV.", "The remaining notes are on the crystal's structure and ground state.", "Its volume ends 7% smaller than in the measured structure from which it began. The calculation leaves out thermal and zero-point expansion."], "on_the_method": {"known_error": "We have no test on crystals of molecules or on bands as narrow as its holes', whose masses depend strongly on the functional, and whose real carriers often hop as small polarons."}}, "run_times": {"this_property": ["r²SCAN+rVV10 single point with band energies, 6 runs (40 atoms, 40 k-points): from 6 s (bands at 2 k-points) to 15 s (bands at 320 k-points) on 16 vCPUs (AMD EPYC), summing to 72 s.", "BoltzTraP2, band interpolation and Boltzmann transport (40 atoms, 6 bands, 609 irreducible k-points): 7 s on 4 vCPUs (AMD EPYC).", "Together these used 20 vCPU-minutes."]}}